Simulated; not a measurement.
{"material": "Ir(111) on YAlO₃(100) (orthorhombic perovskite structure)", "family": "metal films on oxides and halides", "design": {"metal": "Ir(111)", "substrate": "YAlO3(100)"}, "interface": "Ir(111) on YAlO₃(100) (orthorhombic perovskite structure)", "metal_structure": "fcc", "model": "A clean film on a clean face, at 0 K. It is strained to a common cell with at least six of its atoms to a layer, and never to a smaller one or a multiple of that, even where the two lattices match, so it usually meets the face at many different sites. The work of adhesion is the work to part them, or twice the metal's surface energy if that is less. The contact angle follows from it by the Young–Dupré equation.", "method": "r²SCAN+rVV10 with PAW at 450 eV, in the DFT code. The learned potential PET-MAD searched for the face's reconstruction and the film's placing, and DFT relaxed the lowest that it found, with the ceramic's lower half held and the film's outer layers rigid. There is no dipole correction. Each material's crystal and surface energy, and an insulator's band edges, were calculated once beforehand, and aren't among this design's timed runs.", "check_against_measurements": {"summary": "The work of adhesion was compared with published wetting, mostly read at second hand (Harding 1970, Ogino 1973, Li 1992, Gladkikh 2015, and others). Nearly all is of liquid drops, whose works were divided by 0.78, the median ratio of the liquids' measured tensions to the calculated surface energies. On 46 pairs, changes were 0.73 J/m² off, against 0.84 for predicting none, but changes of substrate alone were no better than predicting none, and Fe, Co and Ni on silica came out about 1 J/m² too low. So the least change is supported only for a change of metal. A single contact angle, fitted to all pairs, does better, at 0.60. Pairs that reacted in the laboratory were left out, though some are allowed here, such as Ti on MgO. The angle was not scored, and the height and the barrier are unchecked. Three pairs that were found later, on Y₂O₃ and BaTiO₃, were missed by 0.4 to 0.6 J/m², and leave those figures nearly as they are. Only 16 of the listed crystals were compared, so the rest are unchecked, as are films of Sb, Bi and compounds.", "properties": {"work of adhesion": {"bar": "missed, with an error in a change of 0.73 J/m² where at most 0.45 was allowed, and 73% of signs right where 80% were needed", "least_change_taken_as_resolved": "0.8 J/m²"}}, "failed": {"a work of adhesion's change between two substrates": "an error in a change of 0.68 J/m², against a bar of 0.45 and 0.60 for predicting no change"}}, "work_of_adhesion_J_per_m2": 1.44, "work_to_part_J_per_m2": 1.44, "work_to_part_before_sides_relax_J_per_m2": 1.8, "work_to_part_by_PET_MAD_J_per_m2": 1.01, "given_back_as_sides_relax_J_per_m2": {"film": 0.11, "ceramic": 0.24}, "contact_angle_degrees": 120, "metal_surface_energy_J_per_m2": 2.91, "ceramic_surface_energy_mean_of_both_faces_J_per_m2": 1.93, "first_layer_above_highest_ceramic_atom_angstrom": 2.11, "first_layer_to_nearest_ceramic_atom": {"Ir–O": {"least_angstrom": 2.1, "mean_angstrom": 2.79, "film_atoms": 12, "film_atoms_near_the_least": 4, "near_means_within_angstrom": 0.35}, "Ir–Y": {"least_angstrom": 2.78, "mean_angstrom": 3.55, "film_atoms": 12, "film_atoms_near_the_least": 2, "near_means_within_angstrom": 0.35}, "Ir–Al": {"least_angstrom": 3.25, "mean_angstrom": 3.65, "film_atoms": 12, "film_atoms_near_the_least": 4, "near_means_within_angstrom": 0.35}}, "in_the_top_angstrom_of_a_cell_of_the_bare_face": "4 O, 1 Y and 2 Al", "area_angstrom2": 76.1, "film_principal_strains": [0.0451, -0.0469], "angle_as_laid_between_film_shortest_in_plane_bond_and_face_shortest_repeat_degrees": 0.0, "k_mesh": [5, 2, 1], "electron_barrier_with_HSE06_edges_eV": 3.8, "ceramic_HSE06_gap_on_its_mesh_eV": 7.38, "barrier_range_over_the_middle_atoms_eV": 0.25, "barrier_definition": "The bulk's HSE06 conduction edge, lined up on the electrostatic potential at the slab's middle atoms, less the slab's r²SCAN+rVV10 Fermi level. The range is the span of those atoms' line-ups. That span is between single sites of a thin, relaxed slab, and isn't the mean's error. In 173 test designs the innermost atoms alone moved the mean by at most about 0.25 eV.", "bulk_HSE06_and_r2SCAN_edges_seconds_on_16_CPUs": 37, "crystals": ["YAlO₃ is indexed in Pnma, with a = 5.310 Å, b = 7.362 Å, c = 5.168 Å, as DFT relaxed it. It started from the Materials Project's entry mp-3792, which PET-MAD relaxed first."], "structure_relaxed_by_PET_MAD": {"cell_angstrom": [[0.0, 5.168, 0.0], [-14.724, 0.0, 0.0], [0.0, 0.0, 29.639]], "elements": ["O", "O", "O", "O", "Y", "Y", "O", "O", "Al", "Al", "Al", "Al", "O", "O", "Y", "Y", "O", "O", "O", "O", "O", "O", "O", "O", "Y", "Y", "O", "O", "Al", "Al", "Al", "Al", "O", "O", "Y", "Y", "O", "O", "O", "O", "O", "O", "O", "O", "Y", "Y", "O", "O", "Al", "Al", "Al", "Al", "O", "O", "Y", "Y", "O", "O", "O", "O", "O", "O", "O", "O", "Y", "Y", "O", "O", "Al", "Al", "Al", "Al", "O", "O", "Y", "Y", "O", "O", "O", "O", "Ir", "Ir", "Ir", "Ir", "Ir", "Ir", "Ir", "Ir", "Ir", "Ir", "Ir", "Ir", "Ir", "Ir", "Ir", "Ir", "Ir", "Ir", "Ir", "Ir", "Ir", "Ir", "Ir", "Ir", "Ir", "Ir", "Ir", "Ir", "Ir", "Ir", "Ir", "Ir", "Ir", "Ir", "Ir", "Ir", "Ir", "Ir", "Ir", "Ir", "Ir", "Ir", "Ir", "Ir", "Ir", "Ir", "Ir", "Ir"], "positions_angstrom": [[-7.246, 1.644, 5.5], [-14.608, 1.644, 5.5], [-3.8, 1.644, 5.5], [-11.162, 1.644, 5.5], [-1.842, 2.442, 6.146], [-9.204, 2.442, 6.146], [-5.522, 4.74, 6.19], [-12.885, 4.74, 6.19], [-14.622, 0.127, 6.499], [-7.26, 0.127, 6.499], [-3.785, 0.127, 6.499], [-11.147, 0.127, 6.499], [-1.841, 0.217, 6.425], [-9.203, 0.217, 6.425], [-5.522, 2.555, 6.552], [-12.885, 2.555, 6.552], [-3.39, 3.669, 7.439], [-10.752, 3.669, 7.439], [-0.292, 3.669, 7.439], [-7.655, 3.669, 7.439], [-4.002, 1.036, 8.054], [-11.364, 1.036, 8.054], [-7.042, 1.036, 8.054], [-14.404, 1.036, 8.054], [-1.841, 5.053, 8.748], [-9.203, 5.053, 8.748], [-5.522, 3.032, 8.93], [-12.884, 3.032, 8.93], [-14.692, 2.597, 9.038], [-7.33, 2.597, 9.038], [-3.714, 2.597, 9.038], [-11.076, 2.597, 9.038], [-1.841, 2.172, 9.087], [-9.203, 2.172, 9.087], [-5.522, 0.053, 9.427], [-12.884, 0.053, 9.427], [-0.323, 4.102, 10.169], [-7.685, 4.102, 10.169], [-3.358, 4.102, 10.169], [-10.72, 4.102, 10.169], [-7.05, 1.523, 10.689], [-14.416, 1.532, 10.684], [-3.994, 1.523, 10.69], [-11.353, 1.532, 10.684], [-1.827, 2.631, 11.389], [-9.217, 2.633, 11.388], [-5.522, 4.74, 11.665], [-12.884, 4.751, 11.665], [-0.01, 0.003, 11.775], [-7.378, -0.017, 11.766], [-3.666, -0.018, 11.768], [-11.032, 0.004, 11.776], [-1.843, 0.427, 11.9], [-9.199, 0.429, 11.899], [-5.523, 2.494, 12.059], [-12.883, 2.498, 12.075], [-3.374, 3.592, 12.773], [-10.734, 3.632, 12.792], [-0.308, 3.63, 12.794], [-7.67, 3.594, 12.775], [-3.993, 0.992, 13.458], [-11.372, 1.064, 13.418], [-7.053, 0.995, 13.455], [-14.395, 1.062, 13.419], [-1.853, 5.144, 14.201], [-9.184, 5.149, 14.203], [-5.52, 2.877, 14.324], [-12.879, 2.918, 14.367], [-0.072, 2.664, 14.339], [-7.451, 2.608, 14.306], [-3.59, 2.607, 14.302], [-10.969, 2.67, 14.339], [-1.821, 2.138, 14.482], [-9.222, 2.145, 14.488], [-5.529, 5.052, 14.872], [-12.885, 5.14, 14.829], [-0.218, 4.212, 15.35], [-7.597, 4.045, 15.385], [-3.436, 4.04, 15.386], [-10.817, 4.225, 15.347], [-5.411, -0.315, 17.679], [-5.486, 2.252, 17.537], [-7.842, 0.99, 17.577], [-10.453, -0.384, 17.375], [-7.91, 3.573, 17.436], [-10.307, 2.201, 17.602], [-12.826, 0.958, 17.54], [-15.29, -0.39, 17.382], [-12.79, 3.506, 17.636], [-15.196, 2.193, 17.601], [-2.964, 0.984, 17.594], [-3.096, 3.567, 17.429], [-3.82, -0.319, 19.788], [-3.837, 2.27, 19.728], [-6.284, 0.967, 19.788], [-8.813, -0.331, 19.684], [-6.332, 3.547, 19.774], [-8.701, 2.265, 19.729], [-11.187, 0.929, 19.724], [-13.678, -0.344, 19.755], [-11.208, 3.52, 19.773], [-13.662, 2.24, 19.796], [-16.065, 0.922, 19.72], [-16.173, 3.524, 19.69], [-2.25, -0.336, 21.925], [-2.25, 2.248, 21.925], [-4.704, 0.956, 21.925], [-7.159, -0.336, 21.925], [-4.704, 3.54, 21.925], [-7.159, 2.248, 21.925], [-9.613, 0.956, 21.925], [-12.067, -0.336, 21.925], [-9.613, 3.54, 21.925], [-12.067, 2.248, 21.925], [-14.521, 0.956, 21.925], [-14.521, 3.54, 21.925], [-5.523, -0.336, 24.139], [-5.523, 2.248, 24.139], [-7.977, 0.956, 24.139], [-10.431, -0.336, 24.139], [-7.977, 3.54, 24.139], [-10.431, 2.248, 24.139], [-12.885, 0.956, 24.139], [-15.339, -0.336, 24.139], [-12.885, 3.54, 24.139], [-15.339, 2.248, 24.139], [-3.069, 0.956, 24.139], [-3.069, 3.54, 24.139]]}, "structure_relaxed_by_DFT": {"cell_angstrom": [[0.0, 5.168, 0.0], [-14.724, 0.0, 0.0], [0.0, 0.0, 29.639]], "elements": ["O", "O", "O", "O", "Y", "Y", "O", "O", "Al", "Al", "Al", "Al", "O", "O", "Y", "Y", "O", "O", "O", "O", "O", "O", "O", "O", "Y", "Y", "O", "O", "Al", "Al", "Al", "Al", "O", "O", "Y", "Y", "O", "O", "O", "O", "O", "O", "O", "O", "Y", "Y", "O", "O", "Al", "Al", "Al", "Al", "O", "O", "Y", "Y", "O", "O", "O", "O", "O", "O", "O", "O", "Y", "Y", "O", "O", "Al", "Al", "Al", "Al", "O", "O", "Y", "Y", "O", "O", "O", "O", "Ir", "Ir", "Ir", "Ir", "Ir", "Ir", "Ir", "Ir", "Ir", "Ir", "Ir", "Ir", "Ir", "Ir", "Ir", "Ir", "Ir", "Ir", "Ir", "Ir", "Ir", "Ir", "Ir", "Ir", "Ir", "Ir", "Ir", "Ir", "Ir", "Ir", "Ir", "Ir", "Ir", "Ir", "Ir", "Ir", "Ir", "Ir", "Ir", "Ir", "Ir", "Ir", "Ir", "Ir", "Ir", "Ir", "Ir", "Ir"], "positions_angstrom": [[-7.246, 1.644, 5.5], [-14.608, 1.644, 5.5], [-3.8, 1.644, 5.5], [-11.162, 1.644, 5.5], [-1.842, 2.442, 6.146], [-9.204, 2.442, 6.146], [-5.522, 4.74, 6.19], [-12.885, 4.74, 6.19], [-14.622, 0.127, 6.499], [-7.26, 0.127, 6.499], [-3.785, 0.127, 6.499], [-11.147, 0.127, 6.499], [-1.841, 0.217, 6.425], [-9.203, 0.217, 6.425], [-5.522, 2.555, 6.552], [-12.885, 2.555, 6.552], [-3.39, 3.669, 7.439], [-10.752, 3.669, 7.439], [-0.292, 3.669, 7.439], [-7.655, 3.669, 7.439], [-4.002, 1.036, 8.054], [-11.364, 1.036, 8.054], [-7.042, 1.036, 8.054], [-14.404, 1.036, 8.054], [-1.841, 5.053, 8.748], [-9.203, 5.053, 8.748], [-5.522, 3.032, 8.93], [-12.884, 3.032, 8.93], [-14.692, 2.597, 9.038], [-7.33, 2.597, 9.038], [-3.714, 2.597, 9.038], [-11.076, 2.597, 9.038], [-1.841, 2.172, 9.087], [-9.203, 2.172, 9.087], [-5.522, 0.053, 9.427], [-12.884, 0.053, 9.427], [-0.323, 4.102, 10.169], [-7.685, 4.102, 10.169], [-3.358, 4.102, 10.169], [-10.72, 4.102, 10.169], [-7.049, 1.525, 10.676], [-14.412, 1.536, 10.67], [-3.992, 1.524, 10.675], [-11.35, 1.536, 10.67], [-1.824, 2.638, 11.395], [-9.214, 2.638, 11.394], [-5.521, 4.748, 11.662], [-12.881, 4.761, 11.658], [-0.007, 0.017, 11.764], [-7.375, -0.01, 11.758], [-3.664, -0.009, 11.756], [-11.029, 0.018, 11.765], [-1.84, 0.432, 11.87], [-9.196, 0.434, 11.873], [-5.519, 2.502, 12.04], [-12.88, 2.514, 12.057], [-3.379, 3.602, 12.754], [-10.733, 3.654, 12.78], [-0.3, 3.656, 12.782], [-7.66, 3.601, 12.761], [-3.983, 0.993, 13.424], [-11.372, 1.082, 13.381], [-7.051, 0.994, 13.427], [-14.383, 1.083, 13.38], [-1.848, 5.15, 14.173], [-9.178, 5.151, 14.18], [-5.514, 2.859, 14.297], [-12.876, 2.941, 14.341], [-0.066, 2.684, 14.318], [-7.45, 2.6, 14.281], [-3.58, 2.602, 14.273], [-10.965, 2.686, 14.314], [-1.809, 2.151, 14.412], [-9.224, 2.152, 14.428], [-5.514, 5.03, 14.798], [-12.876, 5.163, 14.765], [-0.213, 4.244, 15.327], [-7.599, 4.036, 15.352], [-3.415, 4.034, 15.346], [-10.807, 4.24, 15.328], [-5.441, -0.334, 17.574], [-5.474, 2.232, 17.47], [-7.86, 0.995, 17.482], [-10.43, -0.421, 17.363], [-7.874, 3.575, 17.387], [-10.357, 2.165, 17.494], [-12.82, 0.928, 17.47], [-15.262, -0.426, 17.36], [-12.813, 3.472, 17.539], [-15.219, 2.156, 17.495], [-3.0, 0.985, 17.494], [-3.082, 3.57, 17.383], [-3.826, -0.347, 19.681], [-3.863, 2.241, 19.644], [-6.337, 0.948, 19.689], [-8.803, -0.35, 19.592], [-6.338, 3.525, 19.67], [-8.757, 2.243, 19.627], [-11.209, 0.906, 19.643], [-13.684, -0.374, 19.657], [-11.208, 3.492, 19.668], [-13.712, 2.215, 19.694], [-16.122, 0.9, 19.624], [-16.163, 3.494, 19.589], [-2.279, -0.361, 21.834], [-2.279, 2.223, 21.834], [-4.733, 0.931, 21.834], [-7.187, -0.361, 21.834], [-4.733, 3.515, 21.834], [-7.187, 2.223, 21.834], [-9.641, 0.931, 21.834], [-12.095, -0.361, 21.834], [-9.641, 3.515, 21.834], [-12.095, 2.223, 21.834], [-14.549, 0.931, 21.834], [-14.549, 3.515, 21.834], [-5.551, -0.361, 24.048], [-5.551, 2.223, 24.048], [-8.005, 0.931, 24.048], [-10.459, -0.361, 24.048], [-8.005, 3.515, 24.048], [-10.459, 2.223, 24.048], [-12.913, 0.931, 24.048], [-15.367, -0.361, 24.048], [-12.913, 3.515, 24.048], [-15.367, 2.223, 24.048], [-3.097, 0.931, 24.048], [-3.097, 3.515, 24.048]]}, "run_times": ["search of a film's placings with PET-MAD (128 atoms): 86 s on 16 vCPUs (AMD EPYC).", "r²SCAN+rVV10 relaxation of a slab, 5 runs (48 to 128 atoms): 36 to 317 s each on 16 vCPUs (AMD EPYC, Intel Xeon).", "r²SCAN+rVV10 levels of a slab (128 atoms): 110 s on 16 vCPUs (AMD EPYC)."]}